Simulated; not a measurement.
{"reaction": "VMeCl3 → VCl3 + Me", "what": "Loss of Me from trichloro(methyl)vanadium as a radical, in the gas", "ligands": {"Me": "methyl"}, "about": "Each species is calculated as one uncharged molecule in vacuum, in its lowest form found, whatever its form in a real solid, liquid or vapour. Molecules are chosen to fill series, and some have never been made.", "series": ["Loss of Me from MMeCl3 as a radical, in the gas", "Loss of X from VCl3X as a radical, in the gas"], "method": {"program": "The DFT code, in Gaussian basis sets, with all electrons and scalar relativity (X2C).", "structures": "Shapes, conformers and spins were searched with the learned potential OrbMol-v2. The lowest few of each spin were then relaxed in PBE0-D3(BJ), which also gave the harmonic vibrations. That used x2c-TZVPPall on C and H, and the energies' basis on other atoms.", "energies": "Single points on those structures, each with a search for lower electronic states, in x2c-TZVPPall (quadruple zeta from K on) with added diffuse functions, and with no counterpoise correction. Open shells are unrestricted, and so is a singlet where that lowers it. Each species has the spin that is lowest in ωB97M-V, which is the main method. ωB97M(2) is a double hybrid. Its second-order term can fail badly for a partly filled d shell, above all in the first row.", "CCSD(T)": "On restricted Hartree–Fock orbitals, in x2c-TZVPPall, plus MP2's change on going to x2c-QZVPPall with added diffuse functions. Hf to Hg instead have cc-pwCVTZ-PP and cc-pwCVQZ-PP, with core potentials. The valence is correlated, with any shells just under it, and the rest is frozen. It isn't extrapolated to a complete basis. Where CCSD(T)'s reference wasn't Hartree–Fock's lowest determinant, both runs of MP2 kept that reference, by maximum overlap. ", "thermal_terms": "An ideal gas at 1 bar, of rigid rotors with PBE0-D3(BJ)'s unscaled harmonic vibrations. The entropy of modes under about 100 cm⁻¹ is damped by Grimme's formula. Only one conformer counts, so entropies and free energies of floppy molecules are rough. All the methods share these terms, and the spin–orbit shift.", "charges_and_bond_orders": "Intrinsic charges and spin populations come from the DFT code's own form of intrinsic atomic orbitals, and bond orders are Wiberg–Mayer indices in similar orbitals.", "spin_orbit_coupling": "Only degenerate radicals' first-order lowering is counted, from their PBE0 orbitals, or for a free atom from the DFT code's built-in PBE atom."}, "check_against_measurements": "On 30 measured transition metals' bond enthalpies (nearly all to F, Cl or methyl, and none of them to Zr or Hf), ωB97M-V is off by a mean of 18 kJ/mol (4.8%), and passes the marks that were set beforehand. Its changes between like molecules are 23% off, and 47 of the 49 clear ones have the right sign. The other methods' mean errors are PBE0-D3(BJ) 3.7%, r²SCAN-D4 6.2%, ωB97M(2) 5.3%, CCSD(T) 3.8% on 25. CCSD(T)'s leaves out 1 case with a free Cu atom or opposed spins, withheld by a rule made after this check showed that such values can be far off.", "check_of_the_search": "Of 139 random reactions that were searched again, with 2.5 times the effort and other random starts, 0 of 263 species and 2 of 32 saddles came out over 4 kJ/mol lower. The largest fall in a barrier was 41 kJ/mol (13%). The reaction enthalpies moved by a mean of 0.1 kJ/mol (0.04%). That leaves out 1 whose repeat hadn't ended.", "doubts": ["Some of these results are doubtful; see the notes after them."], "products_less_reactants": {"enthalpy_at_298_K_kJ_per_mol": {"ωB97M-V": 162.9, "PBE0-D3(BJ)": 168.3, "r²SCAN-D4": 187.4, "ωB97M(2)": 189.8, "CCSD(T)": 183.0}, "agreement": "The 5 values agree on its sign. They span 27 kJ/mol, or 17% of ωB97M-V's.", "its_parts_kJ_per_mol": {"ωB97M-V electronic energy": 173.5, "spin–orbit shift": -0.6, "PBE0-D3(BJ) zero-point energy": -14.6, "heating to 298 K": 4.7}, "PBE0-D3(BJ)_entropy_at_298_K_J_per_mol_K": 152, "ωB97M-V_Gibbs_energy_at_1_bar_kJ_per_mol": {"298 K": 118, "500 K": 87, "700 K": 57}, "D3(BJ)_dispersion's_part_of_PBE0's_value_kJ_per_mol": 10.0}, "the_broken_bond_in_PBE0-D3(BJ)": {"ligand": "Me", "distances_Å": {"V–C": 1.977}, "bond_order": 0.96, "relaxed_force_constant_N_per_m": 217, "ligand's_intrinsic_charge_e": -0.18, "ligand's_Bader_charge_e": -0.25, "electronic_energy_to_part_the_unrelaxed_fragments_kJ_per_mol": 219, "their_relaxation_afterwards_kJ_per_mol": {"the rest": -16, "the ligand": -24}}, "ceilings_on_the_rate": {"method": "A rough ceiling, as no path was searched: the equilibrium constant, times the rate at which the two products would rejoin if every collision of hard spheres 5 Å across did so, and at most kT/h. A barrier to rejoining, a change of spin or the need to line up makes the real rate lower, perhaps by powers of ten. It's the forward rate alone, in the high-pressure limit, so a small molecule at a reactor's pressure can be far slower, and a surface far faster. The rates aren't checked against measurements, and an error of 10 kJ/mol changes one 8-fold at 300 °C. The methods share their entropies, whose error can be tenfold too, and isn't in the spread.", "200 °C": {"log10_of_the_rate_per_s": {"ωB97M-V": 0.0, "PBE0-D3(BJ)": -0.6, "r²SCAN-D4": -2.7, "ωB97M(2)": -3.0, "CCSD(T)": -2.2}, "spread_across_methods_in_powers_of_ten": 3.0, "in_ωB97M-V": {"set_by": "the products' parting", "ΔH_kJ_per_mol": 162, "log10_of_the_prefactor_of_exp(−ΔH/RT)_per_s": 17.9}}, "300 °C": {"log10_of_the_rate_per_s": {"ωB97M-V": 3.1, "PBE0-D3(BJ)": 2.6, "r²SCAN-D4": 0.8, "ωB97M(2)": 0.6, "CCSD(T)": 1.2}, "spread_across_methods_in_powers_of_ten": 2.5, "in_ωB97M-V": {"set_by": "the products' parting", "ΔH_kJ_per_mol": 161, "log10_of_the_prefactor_of_exp(−ΔH/RT)_per_s": 17.8}}, "400 °C": {"log10_of_the_rate_per_s": {"ωB97M-V": 5.2, "PBE0-D3(BJ)": 4.8, "r²SCAN-D4": 3.3, "ωB97M(2)": 3.1, "CCSD(T)": 3.7}, "spread_across_methods_in_powers_of_ten": 2.1, "in_ωB97M-V": {"set_by": "the products' parting", "ΔH_kJ_per_mol": 160, "log10_of_the_prefactor_of_exp(−ΔH/RT)_per_s": 17.7}}}, "species": [{"species": "VMeCl3", "name": "trichloro(methyl)vanadium", "formula": "CH3Cl3V", "spin": "doublet", "⟨S²⟩_in_ωB97M-V": 0.764, "starts_relaxed": {"by the learned potential": 16, "by DFT, until clearly higher": 5}, "in_PBE0-D3(BJ)": {"bonds_to_the_centre": [{"ligand": "Me", "count": 1, "distances_Å": {"V–C": 1.977}, "bond_order": 0.96, "relaxed_force_constant_N_per_m": 217, "ligand's_intrinsic_charge_e": -0.18}, {"ligand": "Cl", "count": 2, "distances_Å": {"V–Cl": 2.141}, "bond_order": 0.98, "relaxed_force_constant_N_per_m": 257, "ligand's_intrinsic_charge_e": -0.35}, {"ligand": "Cl", "count": 1, "distances_Å": {"V–Cl": 2.13}, "bond_order": 1.01, "relaxed_force_constant_N_per_m": 268, "ligand's_intrinsic_charge_e": -0.33}], "angles_degrees": {"C–V–Cl": [102, 106], "Cl–V–Cl": [110, 116]}, "centre's_charge_e": {"intrinsic": 1.21, "Bader": 1.81}, "centre's_intrinsic_spin_population": 1.08, "dipole_moment_D": 1.66, "highest_filled_level_eV": -7.68, "orbital_gap_eV": 3.61, "zero_point_energy_kJ_per_mol": 102.6, "entropy_at_298_K_J_per_mol_K": 384, "strongest_harmonic_infrared_bands_[cm⁻¹,km/mol]": [[455, 111], [480, 65], [536, 82], [583, 42], [609, 36]], "atoms_Å": "V 0.000 0.000 0.000; C -1.127 -1.257 -1.028; H -1.814 -0.593 -1.563; H -1.678 -1.913 -0.352; H -0.517 -1.824 -1.733; Cl -1.355 1.118 1.225; Cl 1.313 -1.332 1.020; Cl 0.903 1.287 -1.454"}}, {"species": "VCl3", "name": "vanadium trichloride", "formula": "Cl3V", "spin": "triplet", "⟨S²⟩_in_ωB97M-V": 2.016, "spins_tried": ["singlet", "triplet"], "electronic_energies_of_other_low_spins_over_this_one_kJ_per_mol": {"broken-symmetry singlet (a mixture of spins, with ⟨S²⟩ = 0.93 in ωB97M-V)": {"ωB97M-V": 37.4, "PBE0-D3(BJ)": 37.2, "r²SCAN-D4": 33.5, "ωB97M(2)": 37.1}}, "starts_relaxed": {"by the learned potential": 22, "by DFT, until clearly higher": 10}, "in_PBE0-D3(BJ)": {"bonds_to_the_centre": [{"ligand": "Cl", "count": 1, "distances_Å": {"V–Cl": 2.143}, "bond_order": 0.99, "relaxed_force_constant_N_per_m": 260, "ligand's_intrinsic_charge_e": -0.38}, {"ligand": "Cl", "count": 2, "distances_Å": {"V–Cl": 2.154}, "bond_order": 0.94, "relaxed_force_constant_N_per_m": 244, "ligand's_intrinsic_charge_e": -0.4}], "angles_degrees": {"Cl–V–Cl": [114, 123]}, "centre's_charge_e": {"intrinsic": 1.19, "Bader": 1.69}, "centre's_intrinsic_spin_population": 2.1, "dipole_moment_D": 0.61, "highest_filled_level_eV": -7.94, "orbital_gap_eV": 3.92, "zero_point_energy_kJ_per_mol": 9.8, "entropy_at_298_K_J_per_mol_K": 342, "strongest_harmonic_infrared_bands_[cm⁻¹,km/mol]": [[457, 253], [515, 155]], "atoms_Å": "V 0.000 0.000 0.000; Cl -0.416 1.037 -1.829; Cl -1.446 -0.212 1.583; Cl 1.902 -0.922 0.418"}}, {"species": "Me", "name": "methyl radical", "formula": "CH3", "smiles": "[CH3]", "spin": "doublet", "⟨S²⟩_in_ωB97M-V": 0.753}], "notes_on_the_results": {"doubts": ["The DFT code warned of VCl3 in CCSD(T) (reference not lowest), so that method's value is less sure."]}, "run_times": ["search over shapes, conformers and spins, with the learned potential OrbMol-v2, 3 runs (4 to 8 atoms): 14 to 30 s each on 4 vCPUs (AMD EPYC).", "PBE0-D3(BJ) relaxations and vibrations, in the DFT code, 3 runs (4 to 8 atoms): 14 to 1,504 s each on 4 vCPUs (AMD EPYC, Intel Xeon).", "single points in four functionals, with PBE0's charges and bond orders, in the DFT code, 4 runs (4 to 8 atoms): 15 to 279 s each on 4 vCPUs (AMD EPYC).", "CCSD(T) in a triple-zeta basis, and MP2 in a quadruple-zeta one, in the DFT code (8 atoms): 480 s on 16 vCPUs (Intel Xeon).", "CCSD(T) in a triple-zeta basis, and MP2 in a quadruple-zeta one, in the DFT code, 2 runs (4 atoms): 138 to 175 s each on 8 vCPUs (AMD EPYC).", "CCSD(T) in a triple-zeta basis, and MP2 in a quadruple-zeta one, in the DFT code (4 atoms): 4 s on 4 vCPUs (AMD EPYC).", "PBE0-D3(BJ) single points of the two unrelaxed fragments, in the DFT code (4 atoms): 19 s on 4 vCPUs (AMD EPYC)."]}